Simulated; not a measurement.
{"formula": "KLi2AsSe4", "space_group": "I-42m", "property": "point defect", "of": {"defect": "Se vacancy"}, "method": {"name": "DD-RSH-CAM supercell at one k-point, with the atoms held where r²SCAN+rVV10 left them after a search in PBEsol, and corrected for its size", "program": "VASP 6.6.1, with our DFT code for the band gap and the permittivities, and pydefect 0.10.1 for the correction", "known_error": "Seven anion vacancies' levels were 0.2 eV from measured ones on average."}, "notes": ["Charges from +2 to 0 were calculated, in a supercell of 48 atoms whose images lie 10.9 Å apart. There, at one mean-value k-point, away from Γ, VASP relaxed seven defect structures with PBEsol, and then, with r²SCAN+rVV10, the best at each charge that the defect held. A relaxation stops, often at its first step in the second functional, once it is predicted to gain under 4 meV more in the first or 8 meV in the second, and that gain is counted. One that runs out of steps may have up to 50 meV left. The size correction (after Kumagai and Oba) uses a static permittivity of 7.4 to 8.5 by axis.", "Only the nearest neighbours are listed, so longer bonds may be left out.", "The remaining notes are on the crystal's structure and ground state.", "The gap in r²SCAN+rVV10 is typically 20 to 30% too narrow, by our tests."], "caution": "Some of these results are doubtful; see the notes after them.", "values": {"host_band_gap_eV": 2.51, "stable_charges": [2, 1, 0], "further_charges_may_be_stable": true, "transition_levels": [{"charges": "+2/+1", "above_valence_band_eV": 0.37, "below_conduction_band_eV": 2.14}, {"charges": "+1/0", "above_valence_band_eV": 0.88, "below_conduction_band_eV": 1.63}]}, "structure": {"cell": {"a": 6.912, "c": 8.443}, "sites": [["K", "2a", 0, 0, 0], ["Li", "4d", 0, 0.5, 0.25], ["As", "2b", 0, 0, 0.5], ["Se", "8i", 0.1954, 0.1954, 0.343]], "relaxed_in": "r²SCAN+rVV10", "starting_structure": "a calculated one from the Alexandria database"}, "ground_state": {"method": "r²SCAN+rVV10", "program": "our DFT code", "energy_above_hull_meV_per_atom": 0, "magnetic_order": "none"}, "notes_on_the_results": {"notes": ["VASP then ran DD-RSH-CAM on three of the defect's structures and on the perfect cell, with the atoms held. Those are the states that were stable in r²SCAN or might become so, and the hybrid hasn't tested any other charge. The valence-band top is the perfect cell's highest level, moved by r²SCAN's step from its k-point to the true top, and the gap of 2.5 eV is DD-RSH-CAM's by our DFT code. DD-RSH-CAM's share of exact exchange falls from 100% at short range to 20% at long range, which is the inverse of the crystal's electronic permittivity, and is half way between at 0.4 Å.", "As the Fermi level rises through the gap, the defect's charge goes from +2 to +1, then 0. (+2/+1) lies 0.37 eV above the valence-band top and 2.14 eV below the conduction-band bottom. (+1/0) lies 0.88 eV above the valence-band top and 1.63 eV below the conduction-band bottom. No negative state was found to be stable in the gap.", "Counting from the valence-band top, the study from r²SCAN+rVV10's energies, in HSE06's gap of 1.8 eV, has (+1/0) at 0.35 eV. That puts (+1/0) 1.44 eV below HSE06's conduction-band bottom.", "At a charge of +2, one Li atom nearby moves 1.2 Å away from the site, and then has 4 Se at 2.59 to 2.79 Å, while one other Li atom moves 1.0 Å away from the site. At a charge of +1, with one unpaired electron and 89% of the atoms' spin on one As and three Se, one Li atom nearby moves 1.2 Å away from the site, and then has 4 Se at 2.57 to 2.82 Å, while one other Li atom moves 1.1 Å away from the site. At a charge of 0, one Li atom nearby moves 1.2 Å away from the site, and then has 4 Se at 2.59 to 2.86 Å, while one other Li atom moves 1.1 Å away from the site.", "At a charge of 0, DD-RSH-CAM leaves a force of 0.8 eV/Å, net of any in the perfect cell, on an atom, so that state might gain up to some tenths of an eV by relaxing.", "No run was made at a negative charge, since the search stops where PBEsol shows no level of the defect's own for more electrons, so such a state isn't ruled out."]}, "run_times": {"this_property": ["Our DFT code, r²SCAN DFPT permittivity and Born charges with their ground state (8 atoms, 5×5×5 k-mesh, further k-points of its own for the field's response): 9 s on 16 vCPUs (AMD EPYC).", "Our DFT code, RPA@r²SCAN dielectric matrix at one q-point with its ground state (8 atoms, 4 k-points, 841 empty bands, 150 eV screening cutoff): 22 s on 16 vCPUs (Intel Xeon).", "Our DFT code, DD-RSH-CAM single point (8 atoms, 5×5×5 k-mesh): 31 s on 16 vCPUs (AMD EPYC).", "Our DFT code, DD-RSH-CAM's screened stand-in single point with band energies (8 atoms, 5×5×5 k-mesh, bands at 1 k-point): 34 s on 16 vCPUs (AMD EPYC).", "Our DFT code, r²SCAN single point, 2 runs (8 atoms): 10 s (75 k-points) and 16 s (192 k-points) on 4 vCPUs (Intel Xeon).", "Our DFT code, r²SCAN single point with band energies, 3 runs (8 atoms): from 10 s (75 k-points, bands at 10 k-points) to 20 s (75 k-points, bands at 59 k-points) on 4 vCPUs (Intel Xeon), summing to 47 s.", "Our DFT code, HSE06 single point with band energies (8 atoms, 5×5×5 k-mesh, bands at 1 k-point): 72 s on 16 vCPUs (Intel Xeon).", "Our DFT code, r²SCAN DFPT Γ-point phonons, permittivity and Born charges with their ground state (8 atoms, 5×5×5 k-mesh, further k-points of its own for the field's response): 17 s on 16 vCPUs (AMD EPYC).", "pydefect, finite-size charge corrections, 8 runs: 2 to 3 s each on 4 vCPUs (AMD EPYC), summing to 17 s.", "Its runs, timed or not, include those on the perfect crystal, and the semilocal search for the defect's structures."]}}